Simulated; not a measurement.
{"formula": "CsK3Zn2Sn2", "space_group": "Pm", "property": "effective masses", "method": {"name": "r²SCAN without spin–orbit coupling or phonons, as the bare bands' conductivity masses, averaged over each edge's carriers at 300 K", "program": "The DFT code and BoltzTraP2 26.3.1", "known_error": "In our tests against HSE06 with spin–orbit coupling, r²SCAN's mean masses were 8% off for the electrons of 12 semiconductors and 13% off for the holes of nine, which were mostly too light."}, "notes": ["A carrier's mass is the harmonic mean over directions.", "The distance to the next band is the least at one k-point, among the states within 0.1 eV of the edge.", "Coordinates of k are in the reciprocal axes of the conventional cell."], "structure": {"cell": {"a": 6.631, "b": 6.468, "c": 7.378, "beta": 107.6}, "sites": [["Cs", "1a", 0, 0, 0], ["K", "1a", 0.3463, 0, 0.6751], ["K", "1b", 0.0871, 0.5, 0.345], ["K", "1b", 0.7411, 0.5, 0.6715], ["Zn", "2c", 0.5523, 0.2518, 0.177], ["Sn", "1a", 0.7634, 0, 0.4371], ["Sn", "1b", 0.327, 0.5, 0.9213]], "relaxed_in": "r²SCAN", "starting_structure": "a calculated one from the Open Quantum Materials Database"}, "values": {"electron_mass_mₑ": 0.83, "electron_masses_by_direction_mₑ": {"along b": 0.55, "at 5° from [10−1]": 0.79, "at 11° from [101]": 1.9}, "electron_density_of_states_mass_mₑ": 1.1, "effective_density_of_conduction_states_at_300_K_per_cm3": 3e+19, "conduction_bottom_at": "Γ", "distance_to_the_next_conduction_band_eV": 0.7, "hole_mass_mₑ": 1.7, "hole_masses_by_direction_mₑ": {"at 11° from c": 0.97, "along b": 2.2, "at 11° from the normal to the bc plane": 3.8}, "hole_density_of_states_mass_mₑ": 3.0, "effective_density_of_valence_states_at_300_K_per_cm3": 1.3e+20, "valence_top_at": "near k = (0.27, 0, −0.53)", "distance_to_the_next_valence_band_eV": 0.42}, "ground_state": {"method": "r²SCAN", "program": "dft", "energy_above_hull_meV_per_atom": 13, "magnetic_order": "none"}, "notes_on_the_results": {"notes": ["The remaining notes are on the crystal's structure and ground state.", "At its size, the gap in r²SCAN is typically 20 to 40% too narrow, by our tests, and can be under half the real one."]}, "run_times": {"this_property": ["r²SCAN single point with band energies, 2 runs (8 atoms, 80 k-points): 10 s (bands at 2 k-points) and 35 s (bands at 63 k-points) on 4 vCPUs (Intel Xeon).", "r²SCAN single point with band energies, 4 runs (8 atoms, 80 k-points): from 22 s (bands at 286 k-points) to 25 s (bands at 320 k-points) on 16 vCPUs (Intel Xeon), summing to 95 s.", "BoltzTraP2, band interpolation and Boltzmann transport (8 atoms, 4 bands, 567 irreducible k-points): 5 s on 4 vCPUs (AMD EPYC).", "Together these used 29 vCPU-minutes."]}}